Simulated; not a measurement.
{"series": "Responses to fields and strains: AlN with 8 Mg on cation sites and 8 Si on cation sites, in a cell of 48 formula units, as a film", "what_changes": "the strain", "about": "These values are gathered from the members' own records, and the series may have further members that aren't given here. A pair of members is compared in the methods that have both. The methods disagree on it if two put it in opposite orders, each by more than any stated margin, and it's otherwise too close to tell if one is within that margin. Signs are counted likewise. A percentage is null where the mean size is within the margin. Agreement between methods doesn't show that they're right.", "quantities": [{"quantity": "the wurtzite phase's static permittivity along c", "methods_and_checks": ["DFT, for one domain at 0 K, from structures that the learned potential PET-MAD proposed. Each functional has its own relaxations. Against measurements, the static permittivity of stress-free cells in r²SCAN+rVV10 had errors of −35 to +15% (9 values) in AlN and its alloys."], "members": [{"member": "-3%", "r²SCAN+rVV10": 8.94, "r²SCAN": 8.98, "PBEsol": 9.57, "LDA": 9.31}, {"member": "-2%", "r²SCAN+rVV10": 9.07, "r²SCAN": 9.11, "PBEsol": 9.71, "LDA": 9.44}, {"member": "-1%", "r²SCAN+rVV10": 9.21, "r²SCAN": 9.25, "PBEsol": 9.87, "LDA": 9.6}, {"member": "0%", "r²SCAN+rVV10": 9.37, "r²SCAN": 9.41, "PBEsol": 10.06, "LDA": 9.78}, {"member": "1%", "r²SCAN+rVV10": 9.55, "r²SCAN": 9.58, "PBEsol": 10.27, "LDA": 9.99}, {"member": "2%", "r²SCAN+rVV10": 9.75, "r²SCAN": 9.77, "PBEsol": 10.51, "LDA": 10.23}, {"member": "3%", "r²SCAN+rVV10": 9.98, "r²SCAN": 9.98, "PBEsol": 10.79, "LDA": 10.51}], "agreement": {"margin": 0.05, "all methods": {"on_each_member's_sign": {"agree": 7, "disagree": 0}, "on_each_pair's_order": {"agree": 21, "disagree": 0}}, "r²SCAN against r²SCAN+rVV10": {"on_each_member's_sign": {"agree": 7, "disagree": 0}, "on_each_pair's_order": {"agree": 21, "disagree": 0}, "mean_difference": 0.03, "mean_absolute_difference_as_percent_of_the_mean_size": 0.3, "mean_absolute_difference_in_changes_between_members_as_percent_of_their_mean_size": 3.5}, "PBEsol against r²SCAN+rVV10": {"on_each_member's_sign": {"agree": 7, "disagree": 0}, "on_each_pair's_order": {"agree": 21, "disagree": 0}, "mean_difference": 0.701, "mean_absolute_difference_as_percent_of_the_mean_size": 7.5, "mean_absolute_difference_in_changes_between_members_as_percent_of_their_mean_size": 17.4}, "LDA against r²SCAN+rVV10": {"on_each_member's_sign": {"agree": 7, "disagree": 0}, "on_each_pair's_order": {"agree": 21, "disagree": 0}, "mean_difference": 0.427, "mean_absolute_difference_as_percent_of_the_mean_size": 4.5, "mean_absolute_difference_in_changes_between_members_as_percent_of_their_mean_size": 15.6}}}, {"quantity": "the wurtzite phase's e33, in C/m²", "methods_and_checks": ["DFT, for one domain at 0 K, from structures that the learned potential PET-MAD proposed. Each functional has its own relaxations. Against measurements, the constants e of stress-free cells in r²SCAN+rVV10 had errors of −13 to +24% (14 values) in AlN and its alloys."], "members": [{"member": "-3%", "r²SCAN+rVV10": 0.93, "r²SCAN": 0.88, "PBEsol": 0.98, "LDA": 1.05}, {"member": "-2%", "r²SCAN+rVV10": 1.09, "r²SCAN": 1.04, "PBEsol": 1.15, "LDA": 1.22}, {"member": "-1%", "r²SCAN+rVV10": 1.26, "r²SCAN": 1.21, "PBEsol": 1.32, "LDA": 1.39}, {"member": "0%", "r²SCAN+rVV10": 1.45, "r²SCAN": 1.39, "PBEsol": 1.51, "LDA": 1.59}, {"member": "1%", "r²SCAN+rVV10": 1.64, "r²SCAN": 1.59, "PBEsol": 1.72, "LDA": 1.79}, {"member": "2%", "r²SCAN+rVV10": 1.86, "r²SCAN": 1.79, "PBEsol": 1.95, "LDA": 2.02}, {"member": "3%", "r²SCAN+rVV10": 2.09, "r²SCAN": 2.02, "PBEsol": 2.2, "LDA": 2.28}], "agreement": {"margin": 0.015, "all methods": {"on_each_member's_sign": {"agree": 7, "disagree": 0}, "on_each_pair's_order": {"agree": 21, "disagree": 0}}, "r²SCAN against r²SCAN+rVV10": {"on_each_member's_sign": {"agree": 7, "disagree": 0}, "on_each_pair's_order": {"agree": 21, "disagree": 0}, "mean_difference": -0.0571, "mean_absolute_difference_as_percent_of_the_mean_size": 3.9, "mean_absolute_difference_in_changes_between_members_as_percent_of_their_mean_size": 2.0}, "PBEsol against r²SCAN+rVV10": {"on_each_member's_sign": {"agree": 7, "disagree": 0}, "on_each_pair's_order": {"agree": 21, "disagree": 0}, "mean_difference": 0.0729, "mean_absolute_difference_as_percent_of_the_mean_size": 4.9, "mean_absolute_difference_in_changes_between_members_as_percent_of_their_mean_size": 4.8}, "LDA against r²SCAN+rVV10": {"on_each_member's_sign": {"agree": 7, "disagree": 0}, "on_each_pair's_order": {"agree": 21, "disagree": 0}, "mean_difference": 0.146, "mean_absolute_difference_as_percent_of_the_mean_size": 9.9, "mean_absolute_difference_in_changes_between_members_as_percent_of_their_mean_size": 5.4}}}, {"quantity": "the wurtzite phase's d33 with its plane clamped, in pm/V", "methods_and_checks": ["DFT, for one domain at 0 K, from structures that the learned potential PET-MAD proposed. Each functional has its own relaxations. Against measurements, the constants d of stress-free cells in r²SCAN+rVV10 had errors of −22 to +28% (9 values) in AlN and its alloys."], "members": [{"member": "-3%", "r²SCAN+rVV10": 2.17, "r²SCAN": 2.07, "PBEsol": 2.46, "LDA": 2.5}, {"member": "-2%", "r²SCAN+rVV10": 2.71, "r²SCAN": 2.61, "PBEsol": 3.07, "LDA": 3.1}, {"member": "-1%", "r²SCAN+rVV10": 3.37, "r²SCAN": 3.25, "PBEsol": 3.82, "LDA": 3.83}, {"member": "0%", "r²SCAN+rVV10": 4.16, "r²SCAN": 4.01, "PBEsol": 4.72, "LDA": 4.71}, {"member": "1%", "r²SCAN+rVV10": 5.12, "r²SCAN": 4.95, "PBEsol": 5.85, "LDA": 5.83}, {"member": "2%", "r²SCAN+rVV10": 6.33, "r²SCAN": 6.11, "PBEsol": 7.3, "LDA": 7.26}, {"member": "3%", "r²SCAN+rVV10": 7.91, "r²SCAN": 7.61, "PBEsol": 9.24, "LDA": 9.21}], "agreement": {"margin": 0.05, "all methods": {"on_each_member's_sign": {"agree": 7, "disagree": 0}, "on_each_pair's_order": {"agree": 21, "disagree": 0}}, "r²SCAN against r²SCAN+rVV10": {"on_each_member's_sign": {"agree": 7, "disagree": 0}, "on_each_pair's_order": {"agree": 21, "disagree": 0}, "mean_difference": -0.166, "mean_absolute_difference_as_percent_of_the_mean_size": 3.7, "mean_absolute_difference_in_changes_between_members_as_percent_of_their_mean_size": 3.4}, "PBEsol against r²SCAN+rVV10": {"on_each_member's_sign": {"agree": 7, "disagree": 0}, "on_each_pair's_order": {"agree": 21, "disagree": 0}, "mean_difference": 0.67, "mean_absolute_difference_as_percent_of_the_mean_size": 14.8, "mean_absolute_difference_in_changes_between_members_as_percent_of_their_mean_size": 17.6}, "LDA against r²SCAN+rVV10": {"on_each_member's_sign": {"agree": 7, "disagree": 0}, "on_each_pair's_order": {"agree": 21, "disagree": 0}, "mean_difference": 0.667, "mean_absolute_difference_as_percent_of_the_mean_size": 14.7, "mean_absolute_difference_in_changes_between_members_as_percent_of_their_mean_size": 16.2}}}, {"quantity": "the wurtzite phase's thickness coupling kt², in %", "methods_and_checks": ["DFT, for one domain at 0 K, from structures that the learned potential PET-MAD proposed. Each functional has its own relaxations. Against measurements, the coupling of stress-free cells in r²SCAN+rVV10 had errors of −4 to +94% (7 values) in AlN and its alloys."], "members": [{"member": "-3%", "r²SCAN+rVV10": 2.5, "r²SCAN": 2.2, "PBEsol": 2.8, "LDA": 3.1}, {"member": "-2%", "r²SCAN+rVV10": 3.6, "r²SCAN": 3.3, "PBEsol": 3.9, "LDA": 4.3}, {"member": "-1%", "r²SCAN+rVV10": 5.0, "r²SCAN": 4.6, "PBEsol": 5.5, "LDA": 5.9}, {"member": "0%", "r²SCAN+rVV10": 6.8, "r²SCAN": 6.3, "PBEsol": 7.4, "LDA": 7.9}, {"member": "1%", "r²SCAN+rVV10": 9.0, "r²SCAN": 8.5, "PBEsol": 10.0, "LDA": 10.6}, {"member": "2%", "r²SCAN+rVV10": 12.0, "r²SCAN": 11.3, "PBEsol": 13.2, "LDA": 14.0}, {"member": "3%", "r²SCAN+rVV10": 15.8, "r²SCAN": 14.8, "PBEsol": 17.5, "LDA": 18.4}], "agreement": {"margin": 0.15, "all methods": {"on_each_member's_sign": {"agree": 7, "disagree": 0}, "on_each_pair's_order": {"agree": 21, "disagree": 0}}, "r²SCAN against r²SCAN+rVV10": {"on_each_member's_sign": {"agree": 7, "disagree": 0}, "on_each_pair's_order": {"agree": 21, "disagree": 0}, "mean_difference": -0.529, "mean_absolute_difference_as_percent_of_the_mean_size": 6.8, "mean_absolute_difference_in_changes_between_members_as_percent_of_their_mean_size": 4.9}, "PBEsol against r²SCAN+rVV10": {"on_each_member's_sign": {"agree": 7, "disagree": 0}, "on_each_pair's_order": {"agree": 21, "disagree": 0}, "mean_difference": 0.8, "mean_absolute_difference_as_percent_of_the_mean_size": 10.2, "mean_absolute_difference_in_changes_between_members_as_percent_of_their_mean_size": 10.7}, "LDA against r²SCAN+rVV10": {"on_each_member's_sign": {"agree": 7, "disagree": 0}, "on_each_pair's_order": {"agree": 21, "disagree": 0}, "mean_difference": 1.36, "mean_absolute_difference_as_percent_of_the_mean_size": 17.4, "mean_absolute_difference_in_changes_between_members_as_percent_of_their_mean_size": 15.3}}}, {"quantity": "the wurtzite phase's C33, in GPa", "methods_and_checks": ["DFT, for one domain at 0 K, from structures that the learned potential PET-MAD proposed. Each functional has its own relaxations. Against measurements, the stiffness of stress-free cells in r²SCAN+rVV10 had errors of −16 to +14% (19 values) in AlN and its alloys."], "members": [{"member": "-3%", "r²SCAN+rVV10": 429.0, "r²SCAN": 426.0, "PBEsol": 399.0, "LDA": 420.0}, {"member": "-2%", "r²SCAN+rVV10": 402.0, "r²SCAN": 400.0, "PBEsol": 373.0, "LDA": 392.0}, {"member": "-1%", "r²SCAN+rVV10": 375.0, "r²SCAN": 373.0, "PBEsol": 347.0, "LDA": 364.0}, {"member": "0%", "r²SCAN+rVV10": 348.0, "r²SCAN": 347.0, "PBEsol": 321.0, "LDA": 336.0}, {"member": "1%", "r²SCAN+rVV10": 321.0, "r²SCAN": 321.0, "PBEsol": 294.0, "LDA": 308.0}, {"member": "2%", "r²SCAN+rVV10": 293.0, "r²SCAN": 294.0, "PBEsol": 267.0, "LDA": 279.0}, {"member": "3%", "r²SCAN+rVV10": 264.0, "r²SCAN": 266.0, "PBEsol": 238.0, "LDA": 248.0}], "agreement": {"margin": 1.5, "all methods": {"on_each_member's_sign": {"agree": 7, "disagree": 0}, "on_each_pair's_order": {"agree": 21, "disagree": 0}}, "r²SCAN against r²SCAN+rVV10": {"on_each_member's_sign": {"agree": 7, "disagree": 0}, "on_each_pair's_order": {"agree": 21, "disagree": 0}, "mean_difference": -0.714, "mean_absolute_difference_as_percent_of_the_mean_size": 0.5, "mean_absolute_difference_in_changes_between_members_as_percent_of_their_mean_size": 3.0}, "PBEsol against r²SCAN+rVV10": {"on_each_member's_sign": {"agree": 7, "disagree": 0}, "on_each_pair's_order": {"agree": 21, "disagree": 0}, "mean_difference": -27.6, "mean_absolute_difference_as_percent_of_the_mean_size": 7.9, "mean_absolute_difference_in_changes_between_members_as_percent_of_their_mean_size": 2.5}, "LDA against r²SCAN+rVV10": {"on_each_member's_sign": {"agree": 7, "disagree": 0}, "on_each_pair's_order": {"agree": 21, "disagree": 0}, "mean_difference": -12.1, "mean_absolute_difference_as_percent_of_the_mean_size": 3.5, "mean_absolute_difference_in_changes_between_members_as_percent_of_their_mean_size": 4.0}}}]}